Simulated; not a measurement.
{"formula": "RbBaGaF6", "space_group": "P-31c", "property": "refractive index and optical absorption", "method": {"name": "r²SCAN by independent particles, moved to HSE06's gap, without excitons, local fields, phonons or spin–orbit coupling", "program": "dft", "known_error": "In our tests on 54 crystals with direct gaps over 1.2 eV, it missed the refractive index measured below the gap by 3% on average, while Abbe numbers were about a quarter too high, and absorption near the edge was often only half the measured."}, "notes": ["The onsets rest on HSE06's gap, which is too narrow in such halides, and leave out excitons, which lower a real edge and so take back part of that error. In our tests on five, that gap lay from 1.5 eV under the measured edge of absorption to 0.3 above it.", "The remaining notes are on the crystal's structure and ground state.", "The gap of a halide in r²SCAN is typically 25 to 35% too narrow, by our tests."], "structure": {"cell": {"a": 6.44, "c": 8.575}, "sites": [["Rb", "2b", 0, 0, 0], ["Ba", "2c", "1/3", "2/3", 0.25], ["Ga", "2d", "2/3", "1/3", 0.25], ["F", "12i", 0.0846, 0.4231, 0.6282]], "relaxed_in": "r²SCAN", "starting_structure": "a calculated one from the Alexandria database"}, "values": {"refractive_index_at_long_wavelengths": 1.45, "electronic_permittivity": 2.11, "refractive_index_at_589_nm": 1.46, "refractive_index_at_589_nm_by_polarisation": {"across c": 1.47, "along c": 1.44}, "birefringence_at_long_wavelengths": 0.023, "birefringence_at_589_nm": 0.023, "abbe_number": 97, "onset_of_direct_absorption_at_1_per_μm_eV": 8.49, "onset_above_band_gap_eV": 0.39, "onset_of_direct_absorption_at_10_per_μm_eV": 9.18, "direct_absorption_at_589_nm_per_μm": 0, "efficiency_of_an_ideal_solar_cell_0.5_μm_thick_by_direct_absorption_percent": 0.0}, "ground_state": {"method": "r²SCAN", "program": "dft", "energy_above_hull_meV_per_atom": 69, "magnetic_order": "none"}, "notes_on_the_results": {"notes": ["Every transition is moved up by 1.37 eV, which makes the least direct gap 8.11 eV, as in HSE06. That is also its band gap, to within 0.02 eV.", "The transition across r²SCAN's least direct gap, at Γ, is weak: its Kane energy 2|p|²/m is 0.49 eV, as a mean over polarisations (0.16 across c and 1.1 along c). That is summed over the 3 transitions within about 0.03 eV of the lowest. The first transition at that point whose mean Kane energy is 1 eV or more lies 0.39 eV higher.", "Direct absorption that is under 1 per μm, but can still matter in a thick piece, begins at the least direct gap of 8.11 eV.", "Some polarisation reaches 1 per μm at 8.23 eV, and at 8.61 eV all of them do, a spread of 0.37 eV. By axis, it is first reached at 8.61 eV across c and 8.23 eV along c.", "Up to 15 eV, the mean ε₂, smoothed by 0.1 eV, has peaks of 1.7 at 10.9 eV, 1.9 at 11.8 eV and 1.4 at 13.7 eV."]}, "run_times": {"this_property": ["HSE06 single point with band energies (18 atoms, 3×3×3 k-mesh, bands at 4 k-points): 28 s on 16 vCPUs (Intel Xeon).", "r²SCAN single point with independent-particle optics (18 atoms, 81 k-points, 156 bands, k·p interpolation between the k-points): 82 s on 4 vCPUs (Intel Xeon).", "r²SCAN single point with independent-particle optics (18 atoms, 81 k-points, 1 k-point for the optics, 56 empty bands): 28 s on 4 vCPUs (Intel Xeon).", "Together these used 15 vCPU-minutes."]}}